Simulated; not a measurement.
{"formula": "TaP", "space_group": "I4_1md", "property": "surface energy and work function", "of": {"face": "(0 0 1)", "terminations": ["P, with Ta at 0.95 Å beneath it as cut", "Ta, with P at 0.95 Å beneath it as cut"]}, "method": {"name": "r²SCAN on a slab", "program": "dft", "known_error": "In our r²SCAN tests, work functions were 0.2 eV too low on average and up to 0.7 (37 faces of 16 crystals), and five elements' mean surface energies within 21% of measurement; compounds' are untested."}, "notes": ["The surface stress is rough: in our test on one face of a metal, it went from 0.8 to 1.9 N/m with the mesh and the thickness.", "The cut breaks 18.1 Ta–P (2.52 Å) and 18.1 Ta–Ta (3.30 Å) bonds per nm², for the two new faces together.", "The slab's two sides differ, so its energy and stress are their means, and any pair of numbers is in the order of the terminations.", "The slab is bare and stoichiometric. A learned potential (PET-OMat) chose its cut and starting positions, from which r²SCAN relaxed it, with its middle held. A reconstruction may have been missed, and no other thickness was tried.", "The values leave out spin–orbit coupling."], "caution": "The crystal's structure or ground state is in some doubt; see the notes after the results.", "structure": {"cell": {"a": 3.324, "c": 11.391}, "sites": [["Ta", "4a", 0, 0, 0], ["P", "4a", 0, 0, 0.4168]], "relaxed_in": "r²SCAN", "starting_structure": "a calculated one from the Materials Project", "slab": {"atoms": 12, "thickness_A": 17.1, "surface_cell": {"a": 3.32, "b": 3.32, "gamma": 90.0}}}, "values": {"mean_surface_energy_J_per_m2": 2.65, "work_function_eV": [5.62, 4.44], "mean_tensile_surface_stress_averaged_over_directions_N_per_m": 2.3, "outer_atoms_move_out_from_slab_middle_A": [{"P": 0.05}, {"Ta": -0.12}]}, "ground_state": {"method": "r²SCAN", "program": "dft", "energy_above_hull_meV_per_atom": 0, "magnetic_order": "none"}, "notes_on_the_results": {"notes": ["The remaining notes are on the crystal's structure and ground state.", "The ground state's bands, in r²SCAN, touch or overlap only slightly, and that functional can close a real gap."]}, "run_times": {"this_property": ["The learned potential PET-OMat, first guess at the structure, which DFT may not use (4 atoms): 12 s on 4 vCPUs (Intel Xeon).", "The learned potential PET-OMat, screening and relaxations of candidate slabs, 4 runs (at most 112 atoms): from 31 s (1 face) to 2.5 min (12 faces) on 16 vCPUs, summing to 4.5 min.", "r²SCAN relaxation in a fixed cell, 3 runs (cell with vacuum): from 53 s (20 atoms, 66 k-points, 6 steps) to 1.9 min (40 atoms, 36 k-points, 7 steps) on 16 vCPUs (AMD EPYC), summing to 4.2 min.", "r²SCAN relaxation in a fixed cell (12 atoms, 121 k-points, cell with vacuum, 5 steps): 33 s on 4 vCPUs (Intel Xeon Platinum 8488C).", "r²SCAN single point, 4 runs: from 30 s (8 atoms, 1,701 k-points) to 2.8 min (40 atoms, 81 k-points, cell with vacuum) on 16 vCPUs (AMD EPYC), summing to 5.2 min.", "r²SCAN single point, 4 runs: from 35 s (12 atoms, 289 k-points, cell with vacuum) to 95 s (4 atoms, 3,094 k-points) on 4 vCPUs, summing to 4.0 min.", "Together these used 4.0 vCPU-hours.", "These runs were for 4 cuts of its faces together."]}}